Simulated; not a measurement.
{"formula": "RbKSr2Bi2", "space_group": "P4mm", "property": "spin–orbit splittings at the band edges", "method": {"name": "r²SCAN with spin–orbit coupling", "program": "dft", "known_error": "In our tests on 11 semiconductors with no atom heavier than tellurium, r²SCAN's split-off energies were typically 5% under the measured ones (in Carrier and Wei, arXiv:cond-mat/0403409), while its gaps are usually too narrow, and its spin splittings have had only one test against measurement (Sakano et al., arXiv:1205.3005)."}, "notes": ["The bands, and so the gap, were made self-consistent with spin–orbit coupling, with no atom moved.", "The remaining notes are on the crystal's structure and ground state.", "Without spin–orbit coupling, the gap in r²SCAN+rVV10 of a compound of Pb, Bi or Po can be far wider than the real one, as it is in PbTe and Bi₂Te₃.", "With spin–orbit coupling a gap in r²SCAN+rVV10 is usually too narrow, so it needn't be nearer the real one than the gap without."], "values": {"r²SCAN_gap_without_the_coupling_eV": 1.15, "r²SCAN_gap_with_the_coupling_eV": 0.8, "valence_top_at": "Γ", "conduction_bottom_at": "Γ", "valence_spin_splitting_meV": 0, "valence_spin_splitting_coefficient_α_eV_Å": "under 0.05", "conduction_spin_splitting_meV": 0, "conduction_spin_splitting_coefficient_α_eV_Å": 0.15}, "structure": {"cell": {"a": 5.665, "c": 8.601}, "sites": [["Rb", "1a", 0, 0, 0], ["K", "1b", 0.5, 0.5, 0.257], ["Sr", "2c", 0.5, 0, 0.6306], ["Bi", "1a", 0, 0, 0.4213], ["Bi", "1b", 0.5, 0.5, 0.8425]], "relaxed_in": "r²SCAN+rVV10", "starting_structure": "a calculated one from the Open Quantum Materials Database"}, "ground_state": {"method": "r²SCAN+rVV10", "program": "dft", "energy_above_hull_meV_per_atom": 44, "magnetic_order": "none"}, "notes_on_the_results": {"notes": ["Without the coupling, neither edge is a threefold level that lies clear of the other bands, so no split-off energy is given.", "Spins at the valence edge: the band's two branches lie within 1 meV of each other. Near Γ they have no splitting that is linear in k, or one with a coefficient under 0.05 eV Å. The fit gives about 0.008, which is too small to be resolved here.", "Spins at the conduction edge: the band's two branches lie within 1 meV of each other. Near Γ they part by 2αk, with a linear coefficient α of 0.15 eV Å across [0 0 1] and next to nothing along it. The spins circle round the point at right angles to k, in Rashba's pattern. Their component along any one axis makes up at most 50% of their squared length, with each direction of k weighted by its splitting squared. Rashba's pattern makes up 100% of the spins' squared length, with the same weights."]}, "run_times": {"this_property": ["r²SCAN single point, 2 runs (6 atoms): 9 s (36 k-points) and 9 s (150 k-points) on 4 vCPUs (Intel Xeon).", "r²SCAN single point with band energies, 2 runs (6 atoms, 36 k-points): 12 s (bands at 6 k-points) and 19 s (bands at 43 k-points) on 4 vCPUs (Intel Xeon).", "r²SCAN+SOC single point with band energies (6 atoms, 36 k-points, with a search for the band edges over many further k-points): 44 s on 16 vCPUs (Intel Xeon).", "Together these used 15 vCPU-minutes."]}}